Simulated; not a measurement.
{"formula": "Mn3V3Se8", "space_group": "R-3m", "property": "magnetocrystalline anisotropy and orbital moments", "method": {"name": "r²SCAN with spin–orbit coupling, in the projected form, by second variation, summed by tetrahedra, without the spins' canting", "program": "dft", "known_error": "On 20 ferromagnetic metals in our tests, given their measured structures and orders, it had the measured easy direction for 16 and the anisotropy constant within a factor of two for 10, but another order can reverse its sign. r²SCAN has no unique form for spins that can tilt. On 60 random magnets with small cells, in the DFT code but with smearing, older PAW data and coarser k-meshes, the spin–orbit part in its multicollinear form, which we trust less, differed from the projected form's by a median of 21%, and had the other sign for 6."}, "notes": ["These values belong to the calculated collinear order, which may well not be the real one, and another order would have others.", "The anisotropy field is 2K/M, the magnetic hardness is √(K/μ₀M²), and the bound on the energy product is for a coercivity as large as that field.", "The anisotropy is for 0 K, and includes the dipolar energy. We haven't tested the orbital moments against measurements.", "An element's sites are numbered as they come in the structure.", "The remaining notes are on the crystal's structure and ground state.", "Without a U, r²SCAN can turn an insulating sulfide or selenide with moments into a metal, as r²SCAN did GaV₄S₈ in our tests, though most such metals had no gap in HSE06 either.", "r²SCAN can give a metal moments that are too large, or that the real one lacks, and can choose the wrong order."], "caution": "The crystal's structure or ground state is in some doubt; see the notes after the results.", "values": {"anisotropy_constant_MJ_per_m3": 0.55, "anisotropy_energy_meV_per_magnetic_atom": 0.18, "easy_axis": "c", "direction_is_clear_of_the_k_point_error": true, "anisotropy_field_T": 1.8, "magnetic_hardness_parameter": 1.1, "bound_on_the_energy_product_kJ_per_m3": 115, "spin_magnetisation_T": 0.76, "orbital_moments_μB": {"spins along c": {"Mn1": 0.016, "Mn2": 0.016, "V": -0.052, "Se1": 0.015, "Se2": 0.014}, "spins along a": {"Mn1": 0.017, "Mn2": 0.017, "V": -0.047, "Se1": 0.012, "Se2": 0.013}}}, "structure": {"cell": {"a": 7.551, "c": 18.639}, "sites": [["Mn", "3a", 0, 0, 0], ["Mn", "6c", 0, 0, 0.3733], ["V", "9d", 0.5, 0, 0.5], ["Se", "6c", 0, 0, 0.2408], ["Se", "18h", 0.1555, 0.8445, 0.0878]], "relaxed_in": "r²SCAN", "starting_structure": "a calculated one from the Alexandria database"}, "ground_state": {"method": "r²SCAN", "program": "dft", "energy_above_hull_meV_per_atom": 39, "magnetic_order": "ferromagnetic"}, "notes_on_the_results": {"notes": ["Spin–orbit coupling is added to the collinear state by second variation. In r²SCAN the spin moments within atomic spheres are Mn1 4.06, Mn2 4.16, V 2.11, Se1 −0.09, Se2 −0.10 μB. The magnetic atoms are taken to be those of Mn1, Mn2 and V.", "The easy axis is c. Spins at right angles to it, along a, cost 0.177 meV per magnetic atom more, so K = 0.55 MJ/m³, to within about 0.09 from the k-points and how they are summed.", "In meV per magnetic atom, the energy along a less that along c is made of +0.118 from spin–orbit coupling in second variation with smearing, +0.058 from removing the smearing and +0.000 from the dipolar fields between the atoms (without a sample's shape). Half the change in each element's spin–orbit energy is Mn −0.002, V +0.019, Se +0.086. That splits what two elements cause together equally between them, and would add up to the first part if second order were exact.", "Orbital moments are means over a site's atoms, projected on orthogonalised (Löwdin) atomic orbitals, in second variation, and positive where parallel to the atom's spin.", "The dipolar part is summed over the spin density of the run without spin–orbit coupling. It leaves out each atom's field on itself, taking an atom to be all the points that lie nearest to it.", "In its projected form, r²SCAN sees the spin density only along the direction that is being tested, so a tilt of the spins away from that direction has no exchange field. Symmetry lets the spins cant when they lie along some of these directions. The projected form leaves out the energy of that canting, which can exceed the whole anisotropy, and reverse its sign.", "The finest k-mesh has 3,375 points. The directions' energies are summed on it by tetrahedra, which have no smearing but converge more slowly with the k-mesh. The density, the spin and orbital moments and the elements' shares have a Gaussian smearing of 0.1 eV. The PAW data and the cutoff, of 528 eV, are the defaults of the DFT code.", "The remaining notes are on the crystal's structure and ground state.", "The search of magnetic orders also led to another form, with space group R3m and 21.82 Å³ per atom, which is 5 meV per atom lower.", "The Mn ions lie on a symmetry axis and, by a rough count from the net moment, may have their d level partly filled, and no run started from a Jahn–Teller distortion that alternates from ion to ion. So r²SCAN could have missed a gap that needs such a distortion, or an order of the orbitals or charges."]}, "run_times": {"this_property": ["r²SCAN single point (14 atoms, 5×5×5 k-mesh, spin-polarised): 50 s on 4 vCPUs (Intel Xeon).", "NumPy and SciPy, dipolar sum over the spin density: 22 s on 4 vCPUs (Intel Xeon).", "r²SCAN single point with force-theorem magnetic anisotropy, continued from the converged state, 2 runs (14 atoms, 5×5×5 k-mesh, spin-polarised): 7.3 min (10×10×10 k-mesh for the non-self-consistent bands) and 23 min (15×15×15 k-mesh for the non-self-consistent bands) on 4 vCPUs (Intel Xeon).", "Together these used 2.1 vCPU-hours."]}}